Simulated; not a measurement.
{"material": "amorphous Zn₅₆Ge₃₀Sn₁₄ oxide", "nominal_atomic_percent": {"Ge": 12.3, "O": 59.02, "Sn": 5.74, "Zn": 22.95}, "how_its_cells_were_made": "The learned potential PET-MAD-S 1.6 cooled 6 melts of about 100 atoms (starting temperature 3100 to 3600 K) at 69 to 80 K/ps, with its pressure corrected to DFT's, to 45% of their starting temperature, and then to 300 K in a few ps. VASP, in r²SCAN+rVV10 without spin, then relaxed each glass's atoms and volume at 0 K. Springs kept the hot anions from pairing. So fast a quench leaves more disorder than a real glass has, and the composition may really crystallise or unmix.", "cell": "Number 5 of 6. One cell's values scatter about the glass's.", "atoms_in_the_cell": {"Ge": 12, "O": 59, "Sn": 6, "Zn": 23}, "structure": {"method": "A learned potential's quench, last relaxed in r²SCAN+rVV10 by our DFT code.", "cubic_cell_side_angstrom": 10.7, "positions_angstrom": {"Ge": [[1.98, 3.56, 3.1], [0.47, 6.43, 7.81], [5.62, 1.0, 0.66], [9.43, 9.26, 8.87], [9.68, 5.16, 5.47], [3.15, 8.63, 2.85], [5.43, 3.67, 8.0], [3.25, 9.87, 5.78], [5.81, 6.36, 9.64], [8.78, 8.91, 3.45], [10.1, 2.0, 6.15], [5.9, 3.73, 2.79]], "O": [[5.77, 0.37, 2.32], [4.68, 2.86, 3.63], [7.06, 3.24, 8.51], [7.45, 5.62, 9.6], [4.06, 8.95, 4.33], [3.99, 1.76, 0.76], [1.47, 7.34, 0.59], [9.86, 7.96, 2.46], [6.56, 7.43, 5.7], [5.64, 3.98, 1.05], [6.39, 7.12, 0.54], [7.45, 3.0, 3.23], [6.61, 0.14, 5.07], [8.52, 4.9, 1.2], [3.76, 6.09, 5.58], [9.07, 8.24, 10.47], [3.67, 0.75, 4.99], [1.42, 1.36, 9.81], [9.9, 7.63, 7.86], [4.3, 7.98, 1.75], [5.38, 7.78, 8.7], [0.68, 2.53, 7.26], [9.39, 2.83, 9.78], [10.49, 4.95, 8.51], [4.21, 5.85, 10.46], [7.11, 8.35, 3.12], [4.56, 9.18, 6.74], [9.88, 3.44, 5.04], [3.06, 4.58, 2.07], [5.77, 5.4, 3.32], [2.27, 3.56, 4.83], [8.88, 10.63, 3.15], [1.78, 4.06, 10.46], [2.09, 6.82, 8.14], [1.98, 7.4, 3.3], [0.55, 4.61, 2.83], [5.67, 10.12, 10.56], [10.48, 10.31, 7.56], [8.42, 5.49, 6.6], [0.24, 10.62, 1.31], [1.79, 8.88, 5.71], [7.08, 1.82, 0.2], [9.16, 8.68, 5.16], [7.9, 9.13, 7.87], [5.37, 5.43, 8.05], [5.05, 3.15, 6.39], [0.45, 6.02, 5.99], [2.64, 0.4, 7.09], [1.89, 1.91, 2.62], [0.49, 9.16, 9.62], [2.77, 10.22, 2.27], [9.82, 2.24, 2.01], [3.16, 9.47, 9.35], [0.31, 0.92, 5.07], [8.55, 1.59, 6.76], [6.01, 0.62, 7.88], [8.9, 5.61, 3.94], [4.25, 3.04, 9.1], [8.88, 0.09, 9.68]], "Sn": [[0.56, 3.16, 9.23], [1.54, 10.48, 8.6], [9.29, 3.96, 2.72], [0.04, 8.71, 0.83], [5.05, 9.74, 8.65], [3.71, 3.81, 0.16]], "Zn": [[0.02, 0.87, 3.07], [2.19, 1.89, 5.83], [7.3, 1.01, 3.44], [7.74, 1.41, 8.85], [2.75, 7.48, 9.82], [7.11, 6.46, 4.15], [2.04, 0.8, 0.91], [4.93, 6.98, 6.77], [7.69, 10.55, 6.64], [7.52, 3.73, 10.67], [6.03, 8.87, 1.4], [3.9, 1.03, 3.06], [0.02, 9.61, 5.79], [1.57, 6.04, 1.93], [5.35, 1.3, 6.03], [4.98, 6.2, 1.69], [4.1, 4.32, 5.12], [2.15, 6.96, 5.22], [5.96, 9.03, 4.76], [8.2, 7.55, 6.73], [8.31, 6.63, 0.41], [9.47, 1.2, 0.41], [8.5, 4.59, 8.32]]}}, "density": {"method": "The volume that VASP's r²SCAN+rVV10 gave after the learned potential's quench.", "known_error": "It was 4% from the measured density (root mean square) in 45 oxide glasses and dense films.", "g_per_cm3": 5.46}, "thermal_conductivity": {"method": "Calculated by the harmonic theory of Allen and Feldman, in r²SCAN+rVV10 without spin, by our plane-wave PAW DFT code. That relaxed the cell's atoms again at its volume, to 0.003 eV/Å, and found its force constants by perturbation theory, at 500 eV and Γ. They were interpolated to 4×4×4 wavevectors, with the long-ranged forces of the Born charges. A mode's diffusivity sums its couplings to the others by the heat flux, and we gave that sum's delta function a Gaussian's standard deviation of 0.98 meV, which is four spacings of the lower half of the modes. The modes have Bose–Einstein statistics, and the structure is frozen at every temperature. Anharmonicity, the long free paths of sound waves, any electrons' heat and a film's interfaces are left out.", "known_error": "It usually reads low, and it failed its check on films. For about 55 bulk oxide glasses at room temperature, it gave a median 0.8 of the measured value, and 0.65 to 1.1 for eight in ten. About a quarter of those were measured as diffusivities, which we multiplied by our own heat capacities. For 19 oxide and nitride films the median was 0.8 too, but that range was 0.5 to 1.6, and it predicted the changes between one laboratory's films no better than assuming none. In–Zn and In–Ga–Zn oxides read 0.45 to 0.75, and no oxide of Hf or Zr could be checked. Other temperatures are nearly unchecked, and the cold values can be much lower still, as Si₃N₄'s was at 100 K.", "at_300_k_w_per_m_k": 0.76, "along_x_y_and_z_at_300_k_w_per_m_k": [0.689, 0.816, 0.776], "by_temperature_w_per_m_k": {"100 K": 0.46, "150 K": 0.589, "200 K": 0.669, "250 K": 0.723, "300 K": 0.76, "400 K": 0.806, "500 K": 0.832, "600 K": 0.847}}, "dielectric_response": {"method": "Perturbation theory in r²SCAN+rVV10 by our DFT code, on a shifted 2×2×2 mesh, with the ions' part from the harmonic modes at Γ. One soft mode can dominate that part in a cell.", "known_error": "These weren't themselves checked against measurements. In 356 oxide cells both constants were a median 2% above those of a method in VASP, whose static constant erred by about 25% against measured oxides. That one was 1.6 to 1.8 times too high for five of nine films with much La or Zr, and only 0.4 to 0.6 of the four highest measured constants, those of Nb₂O₅, SrTa₂O₆, LaLuO₃ and a bismuth borate.", "electronic_dielectric_constant": 3.79, "static_dielectric_constant": 12.7, "mean_born_charges_e": {"Ge": 3.38, "O": -1.95, "Sn": 3.93, "Zn": 2.22}}, "run_times": ["r²SCAN+rVV10 relaxation, perturbation theory with a field and Allen–Feldman sums in our DFT code (100 atoms): 628 s on 16 vCPUs (AMD EPYC)."]}